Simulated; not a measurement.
{"formula": "ErNi4P2", "space_group": "P4_2/mnm", "property": "Bader charges", "method": {"name": "r²SCAN, with Bader's analysis of the density", "program": "our DFT code", "known_error": "In our tests on ten compounds of lanthanides with 4f in the core, our DFT code's charge on the lanthanide was 0.03 to 0.08 e higher than VASP's, and no other element's differed by more."}, "notes": ["A Bader charge is not an oxidation state: in a salt it's usually smaller, and in an alloy it also counts how the atoms share the space.", "Our own script averages the atoms' charges, and gives any maximum of the density on a bond between two like atoms of a non-metal or metalloid to those atoms.", "Electrons between the atoms, as in an electride, count as an atom's unless the density has a maximum there.", "The remaining notes are on the crystal's structure and ground state.", "Er is calculated as trivalent, with its 4f electrons held in the core, so their moment and levels are left out. Its PAW file is pslibrary's, regenerated with an added f projector that was set by agreement with VASP."], "structure": {"cell": {"a": 7.028, "c": 3.556}, "sites": [["Er", "2a", 0, 0, 0], ["Ni", "8i", 0.1646, 0.5835, 0], ["P", "4f", 0.2795, 0.2795, 0]], "relaxed_in": "r²SCAN", "starting_structure": "a calculated one from the Materials Project"}, "values": {"mean_charges_e": {"Er": 1.66, "Ni": -0.01, "P": -0.82}, "mean_basin_volumes_Å3": {"Er": 13.5, "Ni": 11.1, "P": 15.0}}, "ground_state": {"method": "r²SCAN", "program": "our DFT code", "energy_above_hull_meV_per_atom": 0, "magnetic_order_without_4f_moments": "none"}, "run_times": {"this_property": ["Our DFT code, r²SCAN single point with Bader charges (14 atoms, 504 k-points): 64 s on 4 vCPUs (AMD EPYC)."]}}